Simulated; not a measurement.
{"formula": "PdTe2", "space_group": "P-3m1", "property": "relaxed structure and ground state", "method": {"name": "optB86b-vdW", "program": "VASP 6.6.1", "in_general": "The crystal is relaxed with density functional theory in VASP, a plane-wave PAW code, using optB86b-vdW, a nonlocal van der Waals functional, with spin. DFT starts from a learned potential's guess (PET-MAD or PET-OMat) where that lies near the starting structure, and from the starting structure too where the guess goes far. A few collinear magnetic orders are tried wherever a moment survives, and the relaxation keeps the starting symmetry unless such an order lowers it. All this is at 0 K, for perfectly ordered crystals, without zero-point energy, spin–orbit coupling or a Hubbard U. VASP gives the energies, forces and stresses, and our own optimiser moves the atoms and the cell, with the stress corrected for the finite cutoff."}, "values": {"volume_Å3_per_atom": 24.65, "density_g_per_cm3": 8.12, "formation_energy_eV_per_atom": -0.331, "band_gap_eV": 0.0, "magnetic_order": "none"}, "structure": {"cell": {"a": 4.073, "c": 5.148}, "sites": [["Pd", "1a", 0, 0, 0], ["Te", "2d", "1/3", "2/3", 0.2672]], "relaxed_in": "optB86b-vdW", "starting_structure": "a measured one from the Crystallography Open Database", "before_relaxation": {"space_group": "P-3m1", "cell": {"a": 4.024, "c": 5.113}, "sites": [["Pd", "1a", 0, 0, 0], ["Te", "2d", "1/3", "2/3", 0.2663]]}}, "measured": ["Measured at 113 K: a = 4.024 Å and c = 5.113 Å (Pell et al., Acta Crystallographica C, 1996; COD 2004955). The relaxed volume is 3.1% larger. In the measured cell, the relaxed fractional coordinates put every atom within 0.01 Å of its measured place."], "notes_on_the_results": {"notes": ["Relaxed PdTe₂: space group P-3m1, 3 atoms in the primitive cell, 24.65 Å³ per atom, 8.12 g/cm³", "Neighbours: Pd has 6 Te at 2.72 Å [PdTe₆ octahedron, angles 83 to 97°]. Te has 3 Pd at 2.72 Å.", "The strongest bonds, judged by their lengths, form layers, and the shortest contact between those is Te–Te at 3.36 Å.", "Formation energy: −0.331 eV per atom, from fcc Pd (space group Fm-3m, ferromagnetic in optB86b-vdW, unlike the real metal) and trigonal Te (space group P3_121).", "Magnetism: no moments. No lower state came from starting with parallel spins.", "Band gap (optB86b-vdW): none, so it is a metal. The density of states at the Fermi level, averaged over about 0.1 eV, is 0.50 per eV per atom."]}, "run_times": {"this_calculation": ["VASP, optB86b-vdW single point, 3 runs (3 atoms, light settings): from 15 s (72 k-points, spin-polarised) to 25 s (384 k-points, spin-polarised) on 16 vCPUs, summing to 58 s.", "The learned potential PET-OMat, finite-difference Hessian to precondition DFT's relaxation, 2 runs (3 atoms): 6 to 11 s each on 4 vCPUs (AMD EPYC).", "VASP, optB86b-vdW relaxation, 2 runs (3 atoms): 87 s (288 k-points, 5 steps) and 3.7 min (1,764 k-points, 4 steps) on 16 vCPUs (AMD EPYC).", "VASP, optB86b-vdW single point with band energies (3 atoms, 800 k-points, bands at 208 k-points): 61 s on 16 vCPUs (AMD EPYC).", "Together these used 1.9 vCPU-hours."]}}